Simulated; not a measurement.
{"formula": "Sr2Ca2Sb2O", "space_group": "I4/mmm", "property": "orbital make-up of the electronic states", "method": {"name": "r²SCAN+rVV10, with Löwdin's projections of the states", "program": "our DFT code", "known_error": "In our tests on 61 crystals, our DFT code and VASP agreed within 0.05 eV on a centre and 1 point on a share nine times in ten, but another choice of orbitals often changes a share by 10 to 60% of itself, and typically moves a centre by 0.1 eV, or by 0.3 for an early metal's d and 0.7 for a metal's p."}, "notes": ["Our DFT code projects the states on free atoms' orbitals, made orthogonal by Löwdin's method, and our own script averages over energy, so counts and shares are approximate.", "A shell's centre is the mean energy of the middle 80% of its filled states, over all its element's atoms, and its marks are the means around their 10% and 90% points. Its count includes its share of the bonds, so a formally empty shell has one too.", "What a shell has below the lowest energy that is counted, as in the 2s bands of N, O and F, is left out, so its count can be short.", "Energies are from the valence-band top, and states are counted down to −12 eV, or −17 for Sb 5s. A shell may have gaps between its marks, so its centre is a mean and needn't be a level. Weight in a distant band can pull a mark far out, and the centre too.", "The shares of the highest filled and the lowest empty state are means over any states that are degenerate with them. Those within 0.3 eV can differ, since a flatter band nearby can outweigh that state.", "The rest of the states lies in shells that aren't named, such as most elements' outer s, or in no orbital, as between the atoms. Most metals' empty p shells aren't projected on, so their neighbours' counts and shares take in part of that weight.", "The empty d shells of Sr and Ca are projected on for the shares, and not for the counts.", "The d shells of Sr and Ca are wide enough to take in part of the neighbours' states, so their weight in the filled states can be too high.", "These states are calculated without spin–orbit coupling, which would split Sb 5p.", "The remaining notes are on the crystal's structure and ground state.", "Without spin–orbit coupling, a narrow gap in r²SCAN+rVV10 of a compound of Sb, Te, Hg or Tl can be too wide as well as too narrow.", "With spin–orbit coupling a gap in r²SCAN+rVV10 is usually too narrow, so it needn't be nearer the real one than the gap without."], "structure": {"cell": {"a": 4.767, "c": 16.871}, "sites": [["Sr", "4e", 0, 0, 0.1654], ["Ca", "4c", 0, 0.5, 0], ["Sb", "4e", 0, 0, 0.3664], ["O", "2a", 0, 0, 0]], "relaxed_in": "r²SCAN+rVV10", "starting_structure": "a calculated one, made by putting other elements into a structure from the Materials Project or the Crystallography Open Database and relaxing it with the learned potential PET-OMat"}, "values": {"filled_shells": {"Sb 5s": {"electrons_per_atom": 1.8, "centre_eV": -8.22, "lower_mark_eV": -8.5, "upper_mark_eV": -7.8}, "Sb 5p": {"electrons_per_atom": 5.0, "centre_eV": -1.3, "lower_mark_eV": -2.3, "upper_mark_eV": -0.6}, "O 2p": {"electrons_per_atom": 5.4, "centre_eV": -3.45, "lower_mark_eV": -3.9, "upper_mark_eV": -2.6}}, "shares_within_0.3_eV_of_the_valence_band_top_percent": {"Sb 5p": 82, "Sr 4d": 9, "O 2p": 4, "Ca 3d": 2, "the rest": 3}, "shares_within_0.3_eV_of_the_conduction_band_bottom_percent": {"Sr 4d": 73, "Ca 3d": 15, "Sb 5p": 5, "the rest": 7}, "shares_of_the_highest_filled_state_percent": {"Sb 5p": 86, "Sr 4d": 7, "O 2p": 5, "the rest": 2}, "shares_of_the_lowest_empty_state_percent": {"Sr 4d": 77, "Ca 3d": 16, "the rest": 7}}, "ground_state": {"method": "r²SCAN+rVV10", "program": "our DFT code", "energy_above_hull_meV_per_atom": 0, "magnetic_order": "none"}, "run_times": {"this_property": ["Our DFT code, r²SCAN+rVV10 single point with density of states, 2 runs (7 atoms, 6×6×6 k-mesh, 12×12×12 k-mesh for the density of states): 13 to 27 s each on 16 vCPUs.", "Of these, the runs added for the analysis of the shells (methods run: r²SCAN+rVV10) used 3.5 vCPU-minutes.", "Of these, the runs added for the analysis of the band edges (methods run: r²SCAN+rVV10) used 7.2 vCPU-minutes.", "A calculation may also rest on runs that weren't added for it."]}}